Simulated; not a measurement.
{"formula": "Sr3YRhO6", "space_group": "R-3c", "property": "shifts of the vibrations at Γ with pressure", "method": {"name": "harmonic modes at Γ, from force constants by perturbation theory in r²SCAN, in cells with 2% less and more volume, with the shape and atoms relaxed", "program": "The DFT code, with our own scripts for the modes and their slopes", "known_error": "In our tests on 14 insulators without moments, half of 62 measured slopes, all under 10 cm⁻¹ per GPa, were met within 0.4, and nine in ten within 1.1."}, "notes": ["A Grüneisen parameter is −d ln ν/d ln V, and a slope is that times the frequency over the bulk modulus, both at zero pressure and 0 K.", "In our tests, two codes' Grüneisen parameters differed by up to 0.15 for lines above 170 cm⁻¹, and mostly by up to 0.4 for those from 90 to 150, and none under 90 was compared. For a line near 90 cm⁻¹ that pressure softens fast, they were −5.9 and −4.4.", "Polar modes are taken at their transverse frequencies.", "The remaining notes are on the crystal's structure and ground state.", "In our tests on compounds of Rh, Ir, Pd, Pt or Au with oxygen or a halogen, the gap in r²SCAN was typically 30 to 50% narrower than HSE06's, which may itself be too wide."], "structure": {"cell": {"a": 9.775, "c": 11.335}, "sites": [["Sr", "18e", 0.3696, 0, 0.25], ["Y", "6a", 0, 0, 0.25], ["Rh", "6b", 0, 0, 0], ["O", "36f", 0.0226, 0.179, 0.3877]], "relaxed_in": "r²SCAN", "starting_structure": "a calculated one from the Materials Project"}, "values": {"highest_mode_slope_cm-1_per_GPa": 4.7, "highest_mode_gruneisen_parameter": 0.95, "least_gruneisen_parameter_of_modes_from_50_cm-1": 0.52, "modes": [{"frequency_cm-1": 108, "symmetry": "Eg", "allowed_in": "Raman", "gruneisen_parameter": 2.4, "slope_cm-1_per_GPa": 2.2, "kinetic_energy_and_motion": "Sr 69%, Y 25%"}, {"frequency_cm-1": 117, "symmetry": "A2g", "allowed_in": "neither Raman nor infrared", "gruneisen_parameter": 2.2, "slope_cm-1_per_GPa": 2.2, "kinetic_energy_and_motion": "Sr 92%"}, {"frequency_cm-1": 118, "symmetry": "A2u", "allowed_in": "infrared", "gruneisen_parameter": 3.5, "slope_cm-1_per_GPa": 3.5, "kinetic_energy_and_motion": "Sr 89%"}, {"frequency_cm-1": 121, "symmetry": "A1g", "allowed_in": "Raman", "gruneisen_parameter": 2.3, "slope_cm-1_per_GPa": 2.4, "kinetic_energy_and_motion": "Sr 99%"}, {"frequency_cm-1": 124, "symmetry": "Eg", "allowed_in": "Raman", "gruneisen_parameter": 0.8, "slope_cm-1_per_GPa": 0.8, "kinetic_energy_and_motion": "Sr 69%, Y 24%"}, {"frequency_cm-1": 125, "symmetry": "Eu", "allowed_in": "infrared", "gruneisen_parameter": 1.9, "slope_cm-1_per_GPa": 2.0, "kinetic_energy_and_motion": "Sr 98%"}, {"frequency_cm-1": 138, "symmetry": "A2u", "allowed_in": "infrared", "gruneisen_parameter": 2.1, "slope_cm-1_per_GPa": 2.4, "kinetic_energy_and_motion": "Sr 59%, Rh 19%"}, {"frequency_cm-1": 146, "symmetry": "Eu", "allowed_in": "infrared", "gruneisen_parameter": 1.2, "slope_cm-1_per_GPa": 1.6, "kinetic_energy_and_motion": "Rh 49%, Sr 27%, O 22%"}, {"frequency_cm-1": 150, "symmetry": "A2g", "allowed_in": "neither Raman nor infrared", "gruneisen_parameter": 2.3, "slope_cm-1_per_GPa": 2.9, "kinetic_energy_and_motion": "Sr 81%"}, {"frequency_cm-1": 156, "symmetry": "Eg", "allowed_in": "Raman", "gruneisen_parameter": 2.8, "slope_cm-1_per_GPa": 3.7, "kinetic_energy_and_motion": "Sr 89%"}, {"frequency_cm-1": 166, "symmetry": "Eu", "allowed_in": "infrared", "gruneisen_parameter": 2.3, "slope_cm-1_per_GPa": 3.2, "kinetic_energy_and_motion": "Rh 42%, Sr 37%, O 19%"}, {"frequency_cm-1": 169, "symmetry": "A1u", "allowed_in": "neither Raman nor infrared", "gruneisen_parameter": 1.9, "slope_cm-1_per_GPa": 2.8, "kinetic_energy_and_motion": "Sr 96%"}, {"frequency_cm-1": 175, "symmetry": "Eu", "allowed_in": "infrared", "gruneisen_parameter": 2.77, "slope_cm-1_per_GPa": 4.1, "kinetic_energy_and_motion": "Sr 67%"}, {"frequency_cm-1": 200, "symmetry": "A2g", "allowed_in": "neither Raman nor infrared", "gruneisen_parameter": 2.69, "slope_cm-1_per_GPa": 4.6, "kinetic_energy_and_motion": "O 88%"}, {"frequency_cm-1": 208, "symmetry": "Eg", "allowed_in": "Raman", "gruneisen_parameter": 1.5, "slope_cm-1_per_GPa": 2.7, "kinetic_energy_and_motion": "Sr 69%, O 16%, Y 16%"}, {"frequency_cm-1": 210, "symmetry": "Eu", "allowed_in": "infrared", "gruneisen_parameter": 0.52, "slope_cm-1_per_GPa": 0.9, "kinetic_energy_and_motion": "Y 62%, Sr 21%"}, {"frequency_cm-1": 218, "symmetry": "A1g", "allowed_in": "Raman", "gruneisen_parameter": 2.97, "slope_cm-1_per_GPa": 5.5, "kinetic_energy_and_motion": "O 100%"}, {"frequency_cm-1": 223, "symmetry": "A1u", "allowed_in": "neither Raman nor infrared", "gruneisen_parameter": 0.92, "slope_cm-1_per_GPa": 1.8, "kinetic_energy_and_motion": "Rh 74%, O 23%"}, {"frequency_cm-1": 232, "symmetry": "A2g", "allowed_in": "neither Raman nor infrared", "gruneisen_parameter": 1.24, "slope_cm-1_per_GPa": 2.5, "kinetic_energy_and_motion": "Y 49%, O 27%, Sr 24%"}, {"frequency_cm-1": 244, "symmetry": "A2u", "allowed_in": "infrared", "gruneisen_parameter": 1.83, "slope_cm-1_per_GPa": 3.8, "kinetic_energy_and_motion": "O 91%"}, {"frequency_cm-1": 260, "symmetry": "A2u", "allowed_in": "infrared", "gruneisen_parameter": 1.15, "slope_cm-1_per_GPa": 2.6, "kinetic_energy_and_motion": "Y 46%, O 29%, Rh 24%"}, {"frequency_cm-1": 263, "symmetry": "Eg", "allowed_in": "Raman", "gruneisen_parameter": 1.57, "slope_cm-1_per_GPa": 3.5, "kinetic_energy_and_motion": "O 94%"}, {"frequency_cm-1": 287, "symmetry": "A1u", "allowed_in": "neither Raman nor infrared", "gruneisen_parameter": 1.52, "slope_cm-1_per_GPa": 3.7, "kinetic_energy_and_motion": "O 96%"}, {"frequency_cm-1": 308, "symmetry": "Eu", "allowed_in": "infrared", "gruneisen_parameter": 1.06, "slope_cm-1_per_GPa": 2.8, "kinetic_energy_and_motion": "O 88%"}, {"frequency_cm-1": 322, "symmetry": "Eg", "allowed_in": "Raman", "gruneisen_parameter": 1.21, "slope_cm-1_per_GPa": 3.3, "kinetic_energy_and_motion": "O 84%"}, {"frequency_cm-1": 345, "symmetry": "Eu", "allowed_in": "infrared", "gruneisen_parameter": 1.06, "slope_cm-1_per_GPa": 3.1, "kinetic_energy_and_motion": "O 87%"}, {"frequency_cm-1": 373, "symmetry": "Eg", "allowed_in": "Raman", "gruneisen_parameter": 1.31, "slope_cm-1_per_GPa": 4.2, "kinetic_energy_and_motion": "O 89%"}, {"frequency_cm-1": 374, "symmetry": "Eu", "allowed_in": "infrared", "gruneisen_parameter": 1.42, "slope_cm-1_per_GPa": 4.5, "kinetic_energy_and_motion": "O 90%"}, {"frequency_cm-1": 380, "symmetry": "Eg", "allowed_in": "Raman", "gruneisen_parameter": 1.23, "slope_cm-1_per_GPa": 4.0, "kinetic_energy_and_motion": "O 99%"}, {"frequency_cm-1": 400, "symmetry": "A2u", "allowed_in": "infrared", "gruneisen_parameter": 1.21, "slope_cm-1_per_GPa": 4.1, "kinetic_energy_and_motion": "O 75%, Rh 22%"}, {"frequency_cm-1": 403, "symmetry": "A2g", "allowed_in": "neither Raman nor infrared", "gruneisen_parameter": 1.17, "slope_cm-1_per_GPa": 4.0, "kinetic_energy_and_motion": "O 77%, Y 22%"}, {"frequency_cm-1": 411, "symmetry": "Eu", "allowed_in": "infrared", "gruneisen_parameter": 1.23, "slope_cm-1_per_GPa": 4.3, "kinetic_energy_and_motion": "O 95%"}, {"frequency_cm-1": 456, "symmetry": "A2u", "allowed_in": "infrared", "gruneisen_parameter": 1.42, "slope_cm-1_per_GPa": 5.5, "kinetic_energy_and_motion": "O 80%; stretches Rh–O"}, {"frequency_cm-1": 481, "symmetry": "A1g", "allowed_in": "Raman", "gruneisen_parameter": 0.94, "slope_cm-1_per_GPa": 3.8, "kinetic_energy_and_motion": "O 100%"}, {"frequency_cm-1": 481, "symmetry": "A1u", "allowed_in": "neither Raman nor infrared", "gruneisen_parameter": 1.17, "slope_cm-1_per_GPa": 4.8, "kinetic_energy_and_motion": "O 79%, Rh 20%; stretches Rh–O"}, {"frequency_cm-1": 485, "symmetry": "Eu", "allowed_in": "infrared", "gruneisen_parameter": 1.22, "slope_cm-1_per_GPa": 5.1, "kinetic_energy_and_motion": "O 78%, Rh 19%; stretches Rh–O"}, {"frequency_cm-1": 516, "symmetry": "Eg", "allowed_in": "Raman", "gruneisen_parameter": 1.18, "slope_cm-1_per_GPa": 5.2, "kinetic_energy_and_motion": "O 100%; stretches Rh–O"}, {"frequency_cm-1": 524, "symmetry": "Eu", "allowed_in": "infrared", "gruneisen_parameter": 1.13, "slope_cm-1_per_GPa": 5.0, "kinetic_energy_and_motion": "O 85%; stretches Rh–O"}, {"frequency_cm-1": 530, "symmetry": "A1u", "allowed_in": "neither Raman nor infrared", "gruneisen_parameter": 0.96, "slope_cm-1_per_GPa": 4.3, "kinetic_energy_and_motion": "O 100%"}, {"frequency_cm-1": 537, "symmetry": "Eg", "allowed_in": "Raman", "gruneisen_parameter": 1.06, "slope_cm-1_per_GPa": 4.9, "kinetic_energy_and_motion": "O 99%; stretches Rh–O"}, {"frequency_cm-1": 550, "symmetry": "A2g", "allowed_in": "neither Raman nor infrared", "gruneisen_parameter": 0.99, "slope_cm-1_per_GPa": 4.6, "kinetic_energy_and_motion": "O 99%; stretches Rh–O"}, {"frequency_cm-1": 578, "symmetry": "A1g", "allowed_in": "Raman", "gruneisen_parameter": 0.95, "slope_cm-1_per_GPa": 4.7, "kinetic_energy_and_motion": "O 100%; stretches Rh–O"}], "bulk_modulus_GPa": 117, "percent_change_of_axes_for_1_percent_of_volume": {"a": 0.38, "c": 0.24}}, "ground_state": {"method": "r²SCAN", "program": "dft", "energy_above_hull_meV_per_atom": 0, "magnetic_order": "none"}, "notes_on_the_results": {"notes": ["A separate calculation of its harmonic spectrum, by frozen waves, found no imaginary mode at its own wavevectors."]}, "run_times": {"this_property": ["r²SCAN relaxation in a fixed cell, 5 runs (22 atoms, 128 k-points): from 10 s (2 steps) to 17 s (3 steps) on 16 vCPUs (AMD EPYC), summing to 64 s.", "r²SCAN DFPT Γ-point phonons with their ground state, 3 runs (22 atoms, 54 k-points): 34 to 57 s each on 16 vCPUs (AMD EPYC), summing to 2.2 min.", "Together these used 52 vCPU-minutes."]}}